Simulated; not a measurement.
{"formula": "BaCrO4", "space_group": "Pnma", "property": "the elastic constants, and the bulk, shear and Young's moduli", "method": {"name": "small strains, starting from the crystal as relaxed in MS2", "program": "VASP 6.6.1", "run_in": "MS2", "as_run": ["VASP strained the relaxed crystal, in MS2."], "by_quantity": ["elastic constant C₁₁, elastic constant C₁₂, elastic constant C₁₃, elastic constant C₃₃, elastic constant C₄₄, elastic constant C₆₆: MS2; from a calculation that gave no moduli"], "in_general": "The cell is strained slightly along each independent direction, its atoms are relaxed, and the elastic constants are read from the stresses, in the ground state's own method and magnetic order. The moduli are Hill's means for a dense polycrystal at 0 K. They say how a perfect crystal gives at first, and nothing of when it yields or breaks. Our DFT code, VASP or ABINIT gives the forces and stresses, and our own scripts fit the constants to them. Outside our DFT code they also relax the atoms, and they correct VASP's stress for its cutoff."}, "notes": ["VASP strained the relaxed crystal, in MS2."], "caution": "Some of these results are doubtful; see the notes after them.", "values": {"bulk_modulus_in_GPa": null, "shear_modulus_in_GPa": null, "Young's_modulus_in_GPa": null}, "structure": {"cell": {"a": 9.099, "b": 5.528, "c": 7.337}, "sites": [["Ba", "4c", 0.1838, 0.25, 0.155], ["Cr", "4c", 0.0572, 0.25, 0.6944], ["O", "4c", 0.1803, 0.25, 0.5322], ["O", "4c", 0.389, 0.25, 0.883], ["O", "8d", 0.0817, 0.0084, 0.8227]], "relaxed_in": "MS2", "starting_structure": "a calculated one from the Materials Project"}, "notes_on_the_results": {"notes": ["Elastic constants in GPa (atoms relaxed under strains of about 1%, x along a and y in the plane of a and b): C₁₁ = 88.2, C₁₂ = 44.2, C₁₃ = 39.0, C₂₂ = 68.7, C₂₃ = 26.5, C₃₃ = 102, C₄₄ = −0.9, C₅₅ = 27.2, C₆₆ = 15.3.", "The crystal is mechanically unstable, and has no moduli: the strain ε₄ lowers its energy. That strain's stiffness is so near zero that a small error could reverse this."], "on_the_method": {"caveats": ["The crystal is mechanically unstable, and has no moduli: the strain ε₄ lowers its energy. That strain's stiffness is so near zero that a small error could reverse this."]}}, "run_times": {"this_calculation": ["The learned potential PET-OMat, finite-difference Hessian to precondition DFT's relaxation, 7 runs (24 atoms): 13 to 17 s each on 4 vCPUs (AMD EPYC), summing to 1.9 min.", "VASP, MS2 relaxation in a fixed cell for the elastic constants, 7 runs (24 atoms, 48 k-points): from 23 min (5 steps) to 62 min (15 steps) on 16 vCPUs, summing to 4.5 h.", "Together these used 71 vCPU-hours."]}}